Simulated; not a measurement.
{"formula": "Mn5Sb(PO4)6", "space_group": "P1", "property": "Bader charges", "method": {"name": "r²SCAN+U (U = 1.7 eV on Mn), with Bader's analysis of the density", "program": "our DFT code", "known_error": "In our tests on over 100 crystals, our DFT code's and VASP's mean charges of an element differed by 0.01 e in the median, and by about 0.3 e at most, in perchlorates, where our DFT code's match a calculation with all the electrons."}, "notes": ["Sites are numbered by element in the order of the structure's list, and are given only where an element's atoms differ by 0.05 e or more.", "A Bader charge is not an oxidation state: in a salt it's usually smaller, and in an alloy it also counts how the atoms share the space.", "Our own script averages the atoms' charges, and gives any maximum of the density on a bond between two like atoms of a non-metal or metalloid to those atoms.", "The values leave out spin–orbit coupling.", "The remaining notes are on the crystal's structure and ground state.", "In our tests on oxides of divalent Mn or Ni, the gap in r²SCAN with a U was mostly too narrow, by up to 1.8 eV.", "r²SCAN+U can choose the wrong magnetic order, or give one to a crystal that really has none.", "With a U, an order of the d orbitals can distort a crystal far more than it really does."], "caution": "The crystal's structure or ground state is in some doubt; see the notes after the results.", "structure": {"cell": {"a": 8.451, "b": 8.54, "c": 8.564, "alpha": 60.62, "beta": 88.5, "gamma": 60.38}, "sites": [["Mn", "1a", 0, 0, 0], ["Mn", "1a", 0.0505, 0.3195, 0.3314], ["Mn", "1a", 0.1347, 0.5838, 0.7086], ["Mn", "1a", 0.5657, 0.2953, 0.8498], ["Mn", "1a", 0.6308, 0.5768, 0.2082], ["Sb", "1a", 0.499, 0.003, 0.4962], ["P", "1a", 0.3155, 0.4987, 0.3992], ["P", "1a", 0.3162, 0.788, 0.8123], ["P", "1a", 0.3262, 0.0703, 0.1062], ["P", "1a", 0.8162, 0.7965, 0.8942], ["P", "1a", 0.8228, 0.0884, 0.3041], ["P", "1a", 0.8249, 0.496, 0.6069], ["O", "1a", 0.1341, 0.9192, 0.8461], ["O", "1a", 0.1394, 0.0999, 0.0526], ["O", "1a", 0.1398, 0.695, 0.2453], ["O", "1a", 0.3067, 0.9651, 0.6156], ["O", "1a", 0.3082, 0.1055, 0.2757], ["O", "1a", 0.3085, 0.304, 0.4228], ["O", "1a", 0.3209, 0.6205, 0.7836], ["O", "1a", 0.3247, 0.4662, 0.5932], ["O", "1a", 0.3544, 0.2397, 0.9555], ["O", "1a", 0.4965, 0.669, 0.9569], ["O", "1a", 0.4994, 0.8477, 0.1767], ["O", "1a", 0.5036, 0.4666, 0.3665], ["O", "1a", 0.6286, 0.1188, 0.334], ["O", "1a", 0.6377, 0.9217, 0.7302], ["O", "1a", 0.6406, 0.7243, 0.534], ["O", "1a", 0.7849, 0.3381, 0.757], ["O", "1a", 0.8002, 0.9741, 0.9116], ["O", "1a", 0.8099, 0.1125, 0.1131], ["O", "1a", 0.8157, 0.6267, 0.0797], ["O", "1a", 0.8242, 0.2788, 0.2822], ["O", "1a", 0.8524, 0.4676, 0.4438], ["O", "1a", 0.9894, 0.8831, 0.461], ["O", "1a", 0.9967, 0.4779, 0.6831], ["O", "1a", 0.9986, 0.6741, 0.8584]], "relaxed_in": "r²SCAN+U (U = 1.7 eV on Mn)", "starting_structure": "a calculated one from the Materials Project"}, "values": {"mean_charges_e": {"Mn": 1.85, "Sb": 3.25, "P": 3.9, "O": -1.49}, "charges_of_unlike_sites_e": {"Mn1": 1.99, "Mn2": 1.63, "Mn3": 1.99, "Mn4": 1.64, "Mn5": 1.98, "O1": -1.47, "O2": -1.49, "O3": -1.54, "O4": -1.47, "O5": -1.47, "O6": -1.47, "O7": -1.47, "O8": -1.49, "O9": -1.55, "O10": -1.54, "O11": -1.48, "O12": -1.48, "O13": -1.47, "O14": -1.49, "O15": -1.48, "O16": -1.54, "O17": -1.49, "O18": -1.47, "O19": -1.49, "O20": -1.48, "O21": -1.54, "O22": -1.54, "O23": -1.48, "O24": -1.49}, "mean_basin_volumes_Å3": {"Mn": 9.4, "Sb": 8.7, "P": 2.8, "O": 15.4}}, "ground_state": {"method": "r²SCAN+U", "program": "our DFT code", "energy_above_hull_meV_per_atom": 39, "magnetic_order": "ferrimagnetic"}, "notes_on_the_results": {"notes": ["The remaining notes are on the crystal's structure and ground state.", "The crystal's relaxation began in space group R3 with 36 atoms in the primitive cell, and didn't keep that symmetry."]}, "run_times": {"this_property": ["Our DFT code, r²SCAN+U single point with Bader charges (36 atoms, 144 k-points, spin-polarised): 5.1 min on 16 vCPUs (AMD EPYC)."]}}